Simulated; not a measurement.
{"series": "Scattering at the faces of Cu (fcc), with one adsorbed N in the cell", "what_changes": "the face", "about": "These values are gathered from the members' own records, and the series may have further members that aren't given here. A pair of members is compared in the methods that have both. The methods disagree on it if two put it in opposite orders, each by more than any stated margin, and it's otherwise too close to tell if one is within that margin. Signs are counted likewise. A percentage is null where the mean size is within the margin. Agreement between methods doesn't show that they're right.", "quantities": [{"quantity": "the defect's cross-section, in Å²", "methods_and_checks": ["Plane-wave PAW DFT in the DFT code gave the probabilities with which the face reflects each Bloch state at the Fermi level of a half-infinite crystal into each other one. Boltzmann's equation then gave what that costs a current along the face, with the crystal's own band velocities and one mean free path for all states. Nothing is fitted. Structures were relaxed in r²SCAN (with rVV10 under a sheet), in cells about 1 nm wide, but for steps and ordered layers. A learned potential first relaxed any defects and roughness, and annealed or melted any cover that was laid at random, which may have ordered. All methods share those structures. Faces and their endings were chosen by their geometry, and not by their energies. drift_lost is 0 for a face that keeps every electron's velocity along it, and 1 for a diffuse one, and it passes 1 where electrons are turned back. One minus it is the specularity that gives a thick film the same resistivity under Fuchs' boundary condition on this crystal's own Fermi surface. That isn't the one that the free-electron formula would fit, nor the share that keeps its wavevector. The added resistivity times the thickness is for one such face on a film that is much thicker than the mean free path, and doesn't depend on that path. Both are means over the current's directions in the face, unless one is named. A point defect's cross-section is the rise in drift_lost over the flat bare face's, times the area for each defect. The atoms are frozen. Left out are roughness on scales beyond the cell, any conduction by surface states or by a covering layer itself, collisions while an electron lingers at the face, and a thin film's own quantised bands. This method missed its lab check. The main method differed from 14 measured rises in resistivity of thin single-crystal films, of 6 elemental metals, by a factor of 1.8 on average (all too low), with a guessed roughness or cover and the other face diffuse. In the one magnet it was over fourfold too low. It differed from 12 measured effects of covering or roughening a face by a factor of 2.0 on average, and on differences between one metal's covers did hardly better than predicting none. Nearly all of those measurements are from one laboratory. No compound has a firm check. Earlier calculations of scattering at faces missed too. For adsorbates in eight small cells, a cutoff of 570 eV, a thicker slab and a denser self-consistent mesh each moved drift_lost by at most 1.5%, four times the summed k-points by at most 3% (but one bare face's by 7%), and a deeper and finer relaxation by at most 6%. Cells 1.5 times as wide moved it by at most 3% for four rough faces and by +13% for an oxidised one, and raised four lone adsorbates' cross-sections by 0 to 23%. A smearing of 0.2 eV can itself change a face's reflections. Quantum wave packets, in tight-binding models fitted to DFT, were run on wide unrelaxed films 4 to 10 nm thick, with a lifetime of 15 fs. Their rise over the bulk's resistivity was the following multiple of this model's for the same finite film: 1.07 to 1.4 for rough Cu(111) and Cu(100), 1.4 to 1.6 for rough Rh(111), 1.6 to 2.4 for rough Mo(100), 0.8 to 0.9 for flat Cu(111), 1.2 to 1.3 for flat Rh(111), and 1.6 to 1.9 for flat Mo(100). On flat Cu(100) they gave a rise of 2 to 4%, where this model gives under 0.5%."], "members": [{"member": "Cu(111)", "note": "It has one in each 89 Å².", "r²SCAN": 30.9, "PBEsol": 30.9, "LAK": 30.3}, {"member": "Cu(100)", "note": "It has one in each 102 Å².", "r²SCAN": 61.2, "PBEsol": 60.8, "LAK": 61.5}, {"member": "Cu(110)", "note": "It has one in each 108 Å².", "r²SCAN": 44.0, "PBEsol": 43.7, "LAK": 44.2}], "agreement": {"margin": 1.5, "all methods": {"on_each_member's_sign": {"agree": 3, "disagree": 0}, "on_each_pair's_order": {"agree": 3, "disagree": 0}}, "PBEsol against r²SCAN": {"on_each_member's_sign": {"agree": 3, "disagree": 0}, "on_each_pair's_order": {"agree": 3, "disagree": 0}, "mean_difference": -0.233, "mean_absolute_difference_as_percent_of_the_mean_size": 0.5, "mean_absolute_difference_in_changes_between_members_as_percent_of_their_mean_size": 1.3}, "LAK against r²SCAN": {"on_each_member's_sign": {"agree": 3, "disagree": 0}, "on_each_pair's_order": {"agree": 3, "disagree": 0}, "mean_difference": -0.0333, "mean_absolute_difference_as_percent_of_the_mean_size": 0.8, "mean_absolute_difference_in_changes_between_members_as_percent_of_their_mean_size": 3.0}}}, {"quantity": "the rise in resistivity times thickness for one defect on each nm², in µΩ cm nm", "methods_and_checks": ["Plane-wave PAW DFT in the DFT code gave the probabilities with which the face reflects each Bloch state at the Fermi level of a half-infinite crystal into each other one. Boltzmann's equation then gave what that costs a current along the face, with the crystal's own band velocities and one mean free path for all states. Nothing is fitted. Structures were relaxed in r²SCAN (with rVV10 under a sheet), in cells about 1 nm wide, but for steps and ordered layers. A learned potential first relaxed any defects and roughness, and annealed or melted any cover that was laid at random, which may have ordered. All methods share those structures. Faces and their endings were chosen by their geometry, and not by their energies. drift_lost is 0 for a face that keeps every electron's velocity along it, and 1 for a diffuse one, and it passes 1 where electrons are turned back. One minus it is the specularity that gives a thick film the same resistivity under Fuchs' boundary condition on this crystal's own Fermi surface. That isn't the one that the free-electron formula would fit, nor the share that keeps its wavevector. The added resistivity times the thickness is for one such face on a film that is much thicker than the mean free path, and doesn't depend on that path. Both are means over the current's directions in the face, unless one is named. A point defect's cross-section is the rise in drift_lost over the flat bare face's, times the area for each defect. The atoms are frozen. Left out are roughness on scales beyond the cell, any conduction by surface states or by a covering layer itself, collisions while an electron lingers at the face, and a thin film's own quantised bands. This method missed its lab check. The main method differed from 14 measured rises in resistivity of thin single-crystal films, of 6 elemental metals, by a factor of 1.8 on average (all too low), with a guessed roughness or cover and the other face diffuse. In the one magnet it was over fourfold too low. It differed from 12 measured effects of covering or roughening a face by a factor of 2.0 on average, and on differences between one metal's covers did hardly better than predicting none. Nearly all of those measurements are from one laboratory. No compound has a firm check. Earlier calculations of scattering at faces missed too. For adsorbates in eight small cells, a cutoff of 570 eV, a thicker slab and a denser self-consistent mesh each moved drift_lost by at most 1.5%, four times the summed k-points by at most 3% (but one bare face's by 7%), and a deeper and finer relaxation by at most 6%. Cells 1.5 times as wide moved it by at most 3% for four rough faces and by +13% for an oxidised one, and raised four lone adsorbates' cross-sections by 0 to 23%. A smearing of 0.2 eV can itself change a face's reflections. Quantum wave packets, in tight-binding models fitted to DFT, were run on wide unrelaxed films 4 to 10 nm thick, with a lifetime of 15 fs. Their rise over the bulk's resistivity was the following multiple of this model's for the same finite film: 1.07 to 1.4 for rough Cu(111) and Cu(100), 1.4 to 1.6 for rough Rh(111), 1.6 to 2.4 for rough Mo(100), 0.8 to 0.9 for flat Cu(111), 1.2 to 1.3 for flat Rh(111), and 1.6 to 1.9 for flat Mo(100). On flat Cu(100) they gave a rise of 2 to 4%, where this model gives under 0.5%."], "members": [{"member": "Cu(111)", "note": "It has one in each 89 Å².", "r²SCAN": 3.6, "PBEsol": 3.57, "LAK": 3.56}, {"member": "Cu(100)", "note": "It has one in each 102 Å².", "r²SCAN": 6.98, "PBEsol": 6.97, "LAK": 7.01}, {"member": "Cu(110)", "note": "It has one in each 108 Å².", "r²SCAN": 5.79, "PBEsol": 5.72, "LAK": 5.83}], "agreement": {"margin": 0.2, "all methods": {"on_each_member's_sign": {"agree": 3, "disagree": 0}, "on_each_pair's_order": {"agree": 3, "disagree": 0}}, "PBEsol against r²SCAN": {"on_each_member's_sign": {"agree": 3, "disagree": 0}, "on_each_pair's_order": {"agree": 3, "disagree": 0}, "mean_difference": -0.0367, "mean_absolute_difference_as_percent_of_the_mean_size": 0.7, "mean_absolute_difference_in_changes_between_members_as_percent_of_their_mean_size": 1.8}, "LAK against r²SCAN": {"on_each_member's_sign": {"agree": 3, "disagree": 0}, "on_each_pair's_order": {"agree": 3, "disagree": 0}, "mean_difference": 0.01, "mean_absolute_difference_as_percent_of_the_mean_size": 0.7, "mean_absolute_difference_in_changes_between_members_as_percent_of_their_mean_size": 2.4}}}]}